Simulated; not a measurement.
{"formula": "PuHI2", "space_group": "R3m", "property": "band gap", "method": {"name": "HSE06, without phonons or spin–orbit coupling", "program": "dft", "known_error": "We have no test on such magnets, and in our tests on four magnetic dioxides of actinides HSE06 missed the measured gap by 0.3 eV on average."}, "notes": ["Whether the gap is direct is judged in the zone of the magnetic cell, which is twice as large as the crystal's primitive cell and folds its bands.", "Spin–orbit coupling, which is left out, splits a partly filled f shell, and may change this gap markedly.", "The remaining notes are on the crystal's structure and ground state.", "A partly filled 5f shell has several states in r²SCAN, and a calculation can end in one that is up to 0.1 eV per atom above the lowest, with another gap and another ranking of the magnetic orders.", "r²SCAN puts the filled 5f levels of plutonium too high and the empty ones too low, so the real gap may be much wider than r²SCAN's, as it was by 1.5 to 2 eV in our tests of three dioxides.", "r²SCAN+rVV10 can choose the wrong magnetic order, or give one to a crystal that really has none."], "caution": "The crystal's structure or ground state is in some doubt; see the notes after the results.", "values": {"band_gap_eV": 2.82, "gap_type": "indirect", "least_direct_gap_eV": 2.97, "band_gap_with_spin_orbit_eV": null}, "structure": {"cell": {"a": 4.068, "c": 23.235}, "sites": [["Pu", "3a", 0, 0, 0], ["H", "3a", 0, 0, 0.3333], ["I", "3a", 0, 0, 0.5741], ["I", "3a", 0, 0, 0.7591]], "relaxed_in": "r²SCAN+rVV10", "starting_structure": "a calculated one from the Alexandria database"}, "ground_state": {"method": "r²SCAN+rVV10", "program": "dft", "energy_above_hull_meV_per_atom": 0, "band_gap_eV": 0.67, "band_gap_with_spin_orbit_eV": 0.54, "magnetic_order": "antiferromagnetic"}, "notes_on_the_results": {"notes": ["HSE06 with spin–orbit coupling isn't set up here for magnets. The change that the coupling makes in r²SCAN+rVV10 would leave a gap of 2.68 eV, but what it does to this partly filled shell there needn't hold in HSE06.", "The remaining notes are on the crystal's structure and ground state.", "The ground state's moments on plutonium are the spins alone, without the orbital moments that spin–orbit coupling brings. The real moments on plutonium, and their order, may be quite different, or they may vanish.", "In its magnetic order, a distortion shifts atoms by up to 0.01 Å, which is averaged out in the structure that is given."]}, "run_times": {"this_property": ["HSE06 single point with band energies, 2 runs (8 atoms, 45 k-points, bands at 8 k-points, spin-polarised): 3.8 to 7.7 min each on 16 vCPUs (AMD EPYC).", "PBEsol+U single point, 2 runs (8 atoms, 12 k-points, spin-polarised): 8 to 18 s each on 4 vCPUs (Intel Xeon).", "PBEsol+U search for the lowest filling of the orbitals (8 atoms, 12 k-points, spin-polarised, light settings): 78 s on 4 vCPUs (Intel Xeon).", "Together these used 3.2 vCPU-hours."]}}